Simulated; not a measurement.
{"formula": "Na3CaMgCr3Si8O24", "space_group": "P2", "property": "orbital make-up of the electronic states", "method": {"name": "r²SCAN+U (U = 1 eV on Cr), with Löwdin's projections of the states", "program": "our DFT code", "known_error": "In our tests on eleven compounds of Cr to Ni, VASP's U, which acts on other orbitals than our DFT code's, gave the d states 1 to 9 points more of the valence edge, in one made the lowest empty state another band's, and moved the d states' centre up by up to 0.4 eV and the anion's p down by up to 0.6 in the five where those were compared, while another choice of orbitals often changes a share by 10 to 60% of itself."}, "notes": ["Our DFT code projects the states on free atoms' orbitals, made orthogonal by Löwdin's method, and our own script averages over energy, so counts and shares are approximate.", "A shell's centre is the mean energy of the middle 80% of its filled states, over all its element's atoms, and its marks are the means around their 10% and 90% points. Its count includes its share of the bonds, so a formally empty shell has one too.", "What a shell has below the lowest energy that is counted, as in the 2s bands of N, O and F, is left out, so its count can be short.", "Energies are from the valence-band top, and states are counted down to −12 eV. A shell may have gaps between its marks, so its centre is a mean and needn't be a level. Weight in a distant band can pull a mark far out, and the centre too.", "The U lowers the filled states of the shell that it acts on and raises the empty ones, so these figures depend on its size.", "The shares of the highest filled and the lowest empty state are means over any states that are degenerate with them. Those within 0.3 eV can differ, since a flatter band nearby can outweigh that state.", "The rest of the states lies in shells that aren't named, such as most elements' outer s, or in no orbital, as between the atoms. Most metals' empty p shells aren't projected on, so their neighbours' counts and shares take in part of that weight.", "The empty d shell of Ca is projected on for the shares, and not for the counts.", "The d shell of Ca is wide enough to take in part of the neighbours' states, so its weight in the filled states can be too high.", "The remaining notes are on the crystal's structure and ground state.", "In our tests on oxides, the gap in r²SCAN with a U missed measured ones by 0.5 eV on average, and was about as often too wide as too narrow.", "r²SCAN+U can choose the wrong magnetic order, or give one to a crystal that really has none."], "caution": "The crystal's structure or ground state is in some doubt; see the notes after the results.", "structure": {"cell": {"a": 5.275, "b": 8.762, "c": 9.516, "beta": 104.82}, "sites": [["Na", "1a", 0, 0, 0], ["Na", "1b", 0, 0.0991, 0.5], ["Na", "1c", 0.5, 0.6044, 0], ["Ca", "1d", 0.5, 0.5026, 0.5], ["Mg", "1b", 0, 0.7149, 0.5], ["Cr", "1a", 0, 0.3962, 0], ["Cr", "1c", 0.5, 0.2081, 0], ["Cr", "1d", 0.5, 0.8952, 0.5], ["Si", "2e", 0.1905, 0.3927, 0.7105], ["Si", "2e", 0.1944, 0.7135, 0.2066], ["Si", "2e", 0.3075, 0.2072, 0.2899], ["Si", "2e", 0.3094, 0.8961, 0.7915], ["O", "2e", 0.0935, 0.7938, 0.85], ["O", "2e", 0.1028, 0.3166, 0.3519], ["O", "2e", 0.194, 0.5457, 0.1391], ["O", "2e", 0.2028, 0.5548, 0.6393], ["O", "2e", 0.226, 0.2224, 0.1131], ["O", "2e", 0.2351, 0.8882, 0.6157], ["O", "2e", 0.2724, 0.3803, 0.8874], ["O", "2e", 0.2851, 0.7204, 0.3836], ["O", "2e", 0.2995, 0.0439, 0.3602], ["O", "2e", 0.3044, 0.0619, 0.8617], ["O", "2e", 0.4036, 0.8151, 0.1431], ["O", "2e", 0.4033, 0.2887, 0.6484]], "relaxed_in": "r²SCAN+U (U = 1 eV on Cr)", "starting_structure": "a calculated one from the Materials Project"}, "values": {"filled_shells": {"Cr 3d": {"electrons_per_atom": 4.0, "centre_eV": -2.15, "lower_mark_eV": -5.5, "upper_mark_eV": -0.2}, "Si 3p": {"electrons_per_atom": 0.9, "centre_eV": -5.38, "lower_mark_eV": -7.7, "upper_mark_eV": -2.5}, "O 2p": {"electrons_per_atom": 5.2, "centre_eV": -3.59, "lower_mark_eV": -6.8, "upper_mark_eV": -1.4}}, "shares_within_0.3_eV_of_the_valence_band_top_percent": {"Cr 3d": 55, "O 2p": 39, "Si 3p": 1, "the rest": 4}, "shares_within_0.3_eV_of_the_conduction_band_bottom_percent": {"Cr 3d": 71, "O 2p": 15, "Si 3p": 2, "the rest": 13}, "shares_of_the_highest_filled_state_percent": {"Cr 3d": 53, "O 2p": 43, "Si 3p": 1, "the rest": 3}, "shares_of_the_lowest_empty_state_percent": {"Cr 3d": 72, "O 2p": 12, "Si 3p": 2, "the rest": 14}, "other_spins_edge_below_the_valence_band_top_eV": 1.01, "other_spins_edge_above_the_conduction_band_bottom_eV": 0.84, "top_and_bottom_have_opposite_spins": false}, "ground_state": {"method": "r²SCAN+U", "program": "our DFT code", "energy_above_hull_meV_per_atom": 1, "magnetic_order": "ferromagnetic", "kind_of_order_is_decided_in_this_method": false}, "notes_on_the_results": {"notes": ["The remaining notes are on the crystal's structure and ground state.", "The magnetic order is undecided, since the lowest states are too close to rank with confidence.", "The gap depends on the order: in r²SCAN+U and on the same k-points, another state, with opposed spins and no net moment, has a gap that is 0.15 eV wider."]}, "run_times": {"this_property": ["Our DFT code, r²SCAN+U single point with density of states, 2 runs (40 atoms, 45 k-points, 462-point k-mesh for the density of states, spin-polarised): 7.7 to 9.5 min each on 16 vCPUs (Intel Xeon).", "Of these, the runs added for the analysis of the shells (methods run: r²SCAN+U) used 2.5 vCPU-hours.", "Of these, the runs added for the analysis of the band edges (methods run: r²SCAN+U) used 2.1 vCPU-hours.", "A calculation may also rest on runs that weren't added for it."]}}